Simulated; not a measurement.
{"formula": "Rh2CoGa", "space_group": "Fm-3m", "property": "magnetic moments under pressure", "method": {"name": "r²SCAN, from cells of slightly less and more volume with the shape and atoms relaxed, at 0 K", "program": "dft", "known_error": "In our tests of r²SCAN on three strongly magnetic metals, the net moment's fall with pressure was within 12% of the measured one in two of them, but three times too small in YFe₂, and in 29 crystals whose d ln m/d ln V was 1 or more, another meta-GGA found no magnetic order in half, and typically differed by a factor of two in the rest."}, "notes": ["The remaining notes are on the crystal's structure and ground state.", "r²SCAN puts the magnetic metals Cr, Fe and Co too low in energy beside many of their compounds, so one that has been made can seem unstable, most of all where that element is among its competing phases.", "r²SCAN can give a metal moments that are too large, or that the real one lacks, and can choose the wrong order."], "caution": "Some of these results are doubtful; see the notes after them.", "values": {"hydrostatic_bulk_modulus_GPa": 220}, "structure": {"cell": {"a": 5.94}, "sites": [["Rh", "8c", 0.25, 0.25, 0.25], ["Co", "4a", 0, 0, 0], ["Ga", "4b", 0.5, 0.5, 0.5]], "relaxed_in": "r²SCAN", "starting_structure": "a calculated one from the Alexandria database"}, "ground_state": {"method": "r²SCAN", "program": "dft", "energy_above_hull_meV_per_atom": 24, "magnetic_order": "ferromagnetic"}, "notes_on_the_results": {"notes": ["With 2% less and more volume (steps of 0.02 in ln V), and the shape and atoms relaxed, in the same magnetic order, the pressure changes by +4.62 and −4.19 GPa, which is a bulk modulus of 220 GPa.", "The integral of the spin density's size, which is 0.86 μB per atom, changes by −0.68% when squeezed and by +0.63% when stretched, so d ln m/d ln V is 0.33. The net moment changes by −0.008 and +0.006 μB per formula unit.", "Its elastic constants didn't settle whether the structure is mechanically stable, and these results are for it with its symmetry kept."]}, "run_times": {"this_property": ["r²SCAN relaxation in a fixed cell, 3 runs (4 atoms, 16×16×16 k-mesh, spin-polarised, 1 step): 18 to 22 s each on 16 vCPUs (Intel Xeon), summing to 60 s."]}}